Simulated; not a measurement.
{"formula": "KLi3Th2Se6", "space_group": "C2/m", "property": "spin–orbit splittings at the band edges", "method": {"name": "r²SCAN with spin–orbit coupling", "program": "dft", "known_error": "In our tests on 11 semiconductors with no atom heavier than tellurium, r²SCAN's split-off energies were typically 5% under the measured ones (in Carrier and Wei, arXiv:cond-mat/0403409), while its gaps are usually too narrow, and its spin splittings have had only one test against measurement (Sakano et al., arXiv:1205.3005)."}, "notes": ["The bands, and so the gap, were made self-consistent with spin–orbit coupling, with no atom moved.", "The crystal has an inversion, which with time reversal keeps every level twofold, so no band's spins are split.", "Coordinates of k are in the reciprocal axes of the conventional cell.", "The remaining notes are on the crystal's structure and ground state.", "The gap in r²SCAN+rVV10 is typically 20 to 30% too narrow, by our tests."], "caution": "The crystal's structure or ground state is in some doubt; see the notes after the results.", "values": {"r²SCAN_gap_without_the_coupling_eV": 2.1, "r²SCAN_gap_with_the_coupling_eV": 2.08, "valence_top_at": "zone-boundary point k = (0, 0, 0.5)", "conduction_bottom_at": "zone-boundary point k = (1, 0, 0)", "valence_spin_splitting_meV": 0, "valence_spin_splitting_coefficient_α_eV_Å": 0, "conduction_spin_splitting_meV": 0, "conduction_spin_splitting_coefficient_α_eV_Å": 0}, "structure": {"cell": {"a": 17.279, "b": 4.275, "c": 8.644, "beta": 99.45}, "sites": [["K", "2a", 0, 0, 0], ["Li", "2c", 0, 0, 0.5], ["Li", "4i", 0.3425, 0, 0.2102], ["Th", "4i", 0.3406, 0, 0.6731], ["Se", "4i", 0.1658, 0, 0.571], ["Se", "4i", 0.1856, 0, 0.1174], ["Se", "4i", 0.4975, 0, 0.2769]], "relaxed_in": "r²SCAN+rVV10", "starting_structure": "a calculated one from the Alexandria database"}, "ground_state": {"method": "r²SCAN+rVV10", "program": "dft", "energy_above_hull_meV_per_atom": 81, "magnetic_order": "none"}, "notes_on_the_results": {"notes": ["Without the coupling, neither edge is a threefold level that lies clear of the other bands, so no split-off energy is given.", "The remaining notes are on the crystal's structure and ground state.", "The crystal's relaxation moved far from the starting structure."]}, "run_times": {"this_property": ["r²SCAN single point, 2 runs (12 atoms): 11 s (36 k-points) and 21 s (144 k-points) on 4 vCPUs (Intel Xeon).", "r²SCAN single point with band energies (12 atoms, 36 k-points, bands at 65 k-points): 11 s on 16 vCPUs (Intel Xeon).", "r²SCAN single point with band energies, 2 runs (12 atoms, 36 k-points): 18 s (bands at 18 k-points) and 19 s (bands at 15 k-points) on 4 vCPUs (Intel Xeon).", "r²SCAN+SOC single point with band energies (12 atoms, 36 k-points, with a search for the band edges over many further k-points): 19 s on 16 vCPUs (Intel Xeon).", "Together these used 13 vCPU-minutes."]}}